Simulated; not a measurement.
{"formula": "LiAlSi4O10", "space_group": "P2/c", "property": "lattice thermal conductivity", "of": {"temperature_K": 600}, "method": {"name": "the phonons' Boltzmann equation by relaxation times, with three-phonon and isotope scattering, and wave-like tunnelling between branches, on forces from r²SCAN", "program": "The DFT code and phono3py 4.13, with our own scripts for the force constants", "known_error": "In our tests near 300 K, some in PBEsol, crystals that were too anharmonic for this method or had imaginary modes came out at 0.3 to 4 times the measured value."}, "notes": ["An element's sites are numbered in the order in which the structure lists them.", "Wavevectors q are in the reciprocal axes of the conventional cell.", "The remaining notes are on the crystal's structure and ground state.", "The gap in r²SCAN is typically 20 to 30% too narrow, by our tests."], "caution": "Some of these results are doubtful; see the notes after them.", "values": {"conductivity_W_per_m_K": null}, "structure": {"cell": {"a": 7.656, "b": 5.138, "c": 11.794, "beta": 113.05}, "sites": [["Li", "2e", 0, 0.2558, 0.25], ["Al", "2e", 0, 0.7561, 0.25], ["Si", "4g", 0.2891, 0.4836, 0.4981], ["Si", "4g", 0.2891, 0.0135, 0.1477], ["O", "2b", 0.5, 0.5, 0], ["O", "2f", 0.5, 0.9669, 0.25], ["O", "4g", 0.1333, 0.4657, 0.8616], ["O", "4g", 0.1348, 0.0219, 0.7075], ["O", "4g", 0.2522, 0.1927, 0.5368], ["O", "4g", 0.2688, 0.3077, 0.095]], "relaxed_in": "r²SCAN", "starting_structure": "a measured one from the Crystallography Open Database"}, "ground_state": {"method": "r²SCAN", "program": "dft", "energy_above_hull_meV_per_atom": 4, "magnetic_order": "none"}, "notes_on_the_results": {"notes": ["The conductivity isn't settled, since the fitted force constants give imaginary phonons, among them one of 10i cm⁻¹ at q = (1/3, 0, −1/2) (in the Brillouin zone of P2/c), with 68% of its kinetic energy on O (20% on O6 and 17% on O5) and 25% on Si (13% on Si1 and 12% on Si2), which may be the fit's error or a real instability.", "With the imaginary modes simply left out, phono3py gives 2.8 W/(m K) at 600 K, as a mean over directions, with principal values from 2.8 to 3.0. That is by relaxation times and tunnelling, and without four-phonon scattering. It may be far off, and counts as no value. In our test in DFT, five real crystals with modes of up to 110i cm⁻¹ came out at 0.3 to 1.9 times their measured conductivities.", "In its harmonic spectrum, by frozen waves, a mode at Γ or on the zone's boundary is too soft, beside the calculation's noise, to be sure of its frequency or that it's real."]}, "run_times": {"this_property": ["Drawing of randomly displaced supercells: 4 s on 4 vCPUs (AMD EPYC).", "r²SCAN single point, 74 runs: from 5 s (96 atoms, 2 k-points) to 30 s (160 atoms, 6 k-points) on 16 vCPUs (AMD EPYC), summing to 16 min.", "r²SCAN DFPT permittivity and Born charges with their ground state (32 atoms, 24 k-points, further k-points of its own for the field's response): 18 s on 16 vCPUs (AMD EPYC).", "phono3py, harmonic phonons, after a fit of force constants to given forces (32 atoms, 189 q-points): 6.5 min on 16 vCPUs (AMD EPYC).", "phono3py, phonon Boltzmann transport by relaxation times with three-phonon scattering, after a fit of force constants to given forces (32 atoms, 189 q-points): 9.3 min on 16 vCPUs (AMD EPYC).", "Together these used 8.7 vCPU-hours."]}}